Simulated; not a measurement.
{"subject": "Diffusion of one V adatom on Al(111)", "series": ["Adatoms on Al(111), in which the adatom changes", "V adatoms on metals' close-packed faces, in which the substrate's metal changes"], "substrate": "The cell has Al₆₄ and one adatom, in 11.28 × 11.28 Å at 60°, and is 22.4 Å high. It was cut from the fcc crystal (a = 3.990 Å in r²SCAN+rVV10), with close-packed rows along x, and its lowest 32 atoms are held. The clean slab was relaxed in each semilocal method, also from one random shake, which found nothing lower by over 0.02 eV. No other reconstruction was tried, whatever the real face does.", "method": {"r²SCAN+rVV10": "Plane-wave PAW in the DFT code, with a cutoff of 450 eV (the middle of a smooth one), 3 × 3 k-points centred on Γ, Gaussian smearing of 0.15 eV extrapolated to zero, and a dipole correction. Spin is collinear, with a free moment. Each site and saddle is converged to 0.03 eV/Å on DFT's own forces, and each saddle's DFT curvature along its path is negative or nearly zero, unless a doubt says otherwise. Forces had an SCF tolerance of 1e-6 eV an atom, which is looser than the default. Each energy had the default, and the program's search for lower electronic states.", "PBEsol": "Converged in the same way at its own lattice constant (+0.6%), with a cutoff of 420 eV. Its points began at r²SCAN+rVV10's, and it had no search of its own for other sites or paths.", "RPBE": "Converged in the same way at its own lattice constant (+1.9%), with a cutoff of 420 eV. Its points began at r²SCAN+rVV10's, and it had no search of its own for other sites or paths.", "search": "The learned potential PET-OMat-S v1.0.0, corrected to this case's 15 r²SCAN+rVV10 points, proposed the structures. From 6 unlike places it found 3 sites and traced 3 paths between sites, and 6 exchanges with one surface atom, of which DFT followed the lowest if it came within about 0.6 eV of the hops. Every energy here is DFT's, but which sites a saddle joins, and the stability of each point in other directions, rest on that corrected potential. An exchange that DFT didn't follow can still end far below the adatom's lowest site.", "left_out": "The energies have no zero-point or thermal part, and no spin–orbit coupling. The cell is neutral, and the surface has no defects but those named."}, "known_errors": ["Against 87 measured barriers on flat faces, mostly of metals, r²SCAN+rVV10's median error is 26% (0.08 eV), more often too high than too low, which misses our mark of 20%. Between cases that share an adatom or a substrate and differ by over 0.1 eV, it has the right order in 169 of 186 pairs, with a mean error of 47% of the mean difference. The measurements have errors too, and those of different laboratories sometimes differ severalfold. On the 67 that all three have, the median errors are 25% in r²SCAN+rVV10, 26% in PBEsol and 19% in RPBE.", "Against 26 measured adsorption energies of metal atoms, nearly all on metals, r²SCAN+rVV10's median error is 26% (0.53 eV; always guessing the measured median gives 15%), and it binds too strongly in 21. That misses our mark of 10%.", "A harder search from other starts, begun on another potential, was made for 24 random cases of this sort. It changed none of 31 barriers by over 0.03 eV, and 2 more had a value in only one of the searches. Rearranged structures are only met by chance, and it met one over 0.1 eV below the usual search's lowest in 1 of those cases. In one its lowest site was 1.6 eV (20%) higher.", "In 15 random cases on flat metals, two more layers with a finer k-mesh and more vacuum changed barriers by a mean of 0.01 eV (2% of their mean size) and at most 0.03 eV, and adsorption energies by a mean of 0.04 eV (1% or less of their mean size) and at most 0.14 eV. In 1 case the larger cell gave no barrier. In one more the two cells' lowest sites were unlike structures, 2.8 eV apart.", "In 11 random cases on flat metals, a wider cell changed barriers by a mean of 0.01 eV (3% of their mean size) and at most 0.07 eV, and adsorption energies by a mean of 0.04 eV (1% of their mean size) and at most 0.11 eV. In one more the two cells' lowest sites were unlike structures, 1.1 eV apart."], "meanings": "An adsorption energy is from the clean slab and the free atom, and is negative where the atom binds. A barrier for hopping is the highest saddle on the lowest route that was found from the adatom's lowest site to a copy of it, less that site's energy. A structure counts as rearranged, and not as a site, if an atom of the slab has left its place, or if the adatom lies over 2 Å below where it would touch the slab from above (by covalent radii).", "energies_eV": {"barrier for hopping, in the easiest direction": {"r²SCAN+rVV10": 0.053, "PBEsol": 0.11, "RPBE": 0.082}, "adsorption energy": {"r²SCAN+rVV10": -2.748, "PBEsol": -3.315, "RPBE": -2.686}}, "agreement_between_methods": ["The barrier for hopping spans 0.057 eV among these 3 methods, or 70% of their mean size.", "The adsorption energy spans 0.629 eV among these 3 methods, or 22% of their mean size.", "They agree on the sign of each energy that more than one of them gives."], "rates_per_second": {"about": "At 25, 100, 250 and 400 °C, for crossing one copy of that saddle from the site that its barrier counts from, by transition-state theory with no tunnelling or recrossing. Every method takes r²SCAN+rVV10's prefactors, which treat the adatom alone, on a held slab, as a quantum harmonic oscillator. The prefactors haven't been checked against measurements, and an error of 0.1 eV in a barrier changes a rate 49-fold at 25 °C and 5.6-fold at 400 °C.", "hopping, in the easiest direction": {"prefactor": "2.5e12, 2.5e12, 2.5e12, 2.5e12 (from vibrations of 2.0, 4.0 and 5.7 THz at the site, and 3.2 and 5.7 THz across the saddle)", "note": "The barrier is under 3 kT from 25 °C in r²SCAN+rVV10, and from 100 °C in RPBE, and from 250 °C in PBEsol. The motion is then no longer by separate hops, and the rate is only a scale.", "r²SCAN+rVV10": "3.2e11, 4.8e11, 7.7e11, 1.0e12", "PBEsol": "3.5e10, 8.2e10, 2.2e11, 3.7e11", "RPBE": "1.0e11, 1.9e11, 4.0e11, 6.0e11", "fastest_over_slowest": "9.2, 5.9, 3.5, 2.7"}}, "routes_in_r²SCAN+rVV10": {"barrier for hopping, in the easiest direction": "Routes of this height span the whole plane. On the corrected potential one of them has 4 moves, of 0.7, 0.7, 0.9 and 0.9 Å, and advances by (2.8, 0.0) Å."}, "sites_and_saddles_in_r²SCAN+rVV10": {"lowest site": {"place": "a bridge", "nearest_neighbours_A": "2 Al at 2.54, 1 Al at 2.83, 1 Al at 2.95", "height_over_the_clean_slab's_outermost_atom_A": 1.89, "most_displaced_atom_of_the_slab": "Al, by 0.24 Å", "adatom's_Hirshfeld_moment_muB": 3.43, "cell's_moment_muB": 3.43, "change_in_the_work_function_eV": -0.46, "atoms_around_the_adatom_A": "V 0.00 0.00 0.00; Al -1.58 0.10 -1.99; Al 1.58 0.10 -1.99; Al 0.00 -2.24 -1.74; Al 0.00 2.41 -1.70; Al 2.87 -2.37 -1.88; Al -2.88 -2.37 -1.88"}, "saddle of the hop": {"energy_over_the_lowest_site_eV": 0.053, "place": "an fcc hollow (above no atom of the second layer)", "nearest_neighbours_A": "2 Al at 2.59, 1 Al at 2.63", "height_over_the_clean_slab's_outermost_atom_A": 1.96, "most_displaced_atom_of_the_slab": "Al, by 0.09 Å", "adatom's_Hirshfeld_moment_muB": 3.58, "cell's_moment_muB": 3.68, "change_in_the_work_function_eV": -0.52, "adatom's_rough_share_of_the_motion_along_the_path": 0.73, "atoms_around_the_adatom_A": "V 0.00 0.00 0.00; Al 1.49 -0.72 -1.99; Al -1.50 -0.71 -1.99; Al -0.01 1.79 -1.93; Al 0.00 -3.09 -1.89; Al 2.82 1.76 -1.92; Al -2.83 1.76 -1.93"}}, "clean_surface": {"work_function_eV": {"r²SCAN+rVV10": 4.14, "PBEsol": 4.09, "RPBE": 3.94}}, "free_atom": {"moment_muB": {"r²SCAN+rVV10": 5.0, "PBEsol": 5.0, "RPBE": 5.0}, "has_fractional_occupations_in": ["PBEsol"], "note": "Each is that method's lowest state, while the real atom has 3 unpaired electrons (by ASE's table)."}, "run_times": ["r²SCAN+rVV10 relaxation of a bulk metal in the DFT code (1 atoms): 7 s on 8 vCPUs (AMD EPYC).", "r²SCAN+rVV10 relaxation of a clean slab (64 atoms): 74 s on 16 vCPUs (AMD EPYC).", "search for sites and paths on the learned potential PET-OMat-S v1.0.0 (65 atoms): 165 s on 8 vCPUs (AMD EPYC).", "r²SCAN+rVV10 single points that steer the search in the DFT code, 4 runs (65 atoms): 11 to 14 s each on one H100.", "search for sites and paths on the learned potential PET-OMat-S v1.0.0, corrected to the DFT points so far, 3 runs (65 atoms): 72 to 229 s each on 8 vCPUs (Intel Xeon).", "r²SCAN+rVV10 points that settle a minimum, and its search for lower states, in the DFT code, 2 runs (65 atoms): 21 to 40 s each on one H100.", "r²SCAN+rVV10 points that settle a saddle, and its search for lower states, in the DFT code, 2 runs (65 atoms): 28 to 37 s each on one H100.", "r²SCAN+rVV10 single point of a clean slab, with the search for lower states, in the DFT code (64 atoms): 85 s on 16 vCPUs (AMD EPYC).", "r²SCAN+rVV10 states of a free atom in the DFT code (1 atoms): 68 s on 8 vCPUs (AMD EPYC).", "r²SCAN+rVV10 single points for the adatom's vibrations in the DFT code, 2 runs (65 atoms): 21 to 28 s each on one H100.", "PBEsol relaxation of a bulk metal in the DFT code (1 atoms): 5 s on 8 vCPUs (AMD EPYC).", "PBEsol relaxation of a clean slab, 2 runs (64 atoms): 7 to 40 s each on 16 vCPUs (AMD EPYC).", "PBEsol single point of a clean slab, with the search for lower states, in the DFT code (64 atoms): 60 s on 16 vCPUs (AMD EPYC).", "PBEsol states of a free atom in the DFT code (1 atoms): 22 s on 8 vCPUs (AMD EPYC).", "PBEsol points that settle a minimum, and its search for lower states, in the DFT code, 2 runs (65 atoms): 21 to 31 s each on one H100.", "PBEsol points that settle a saddle, and its search for lower states, in the DFT code, 2 runs (65 atoms): 23 to 24 s each on one H100.", "RPBE relaxation of a bulk metal in the DFT code (1 atoms): 6 s on 8 vCPUs (AMD EPYC).", "RPBE relaxation of a clean slab, 2 runs (64 atoms): 7 to 44 s each on 16 vCPUs (AMD EPYC).", "RPBE single point of a clean slab, with the search for lower states, in the DFT code (64 atoms): 57 s on 16 vCPUs (AMD EPYC).", "RPBE states of a free atom in the DFT code (1 atoms): 31 s on 8 vCPUs (AMD EPYC).", "RPBE points that settle a minimum, and its search for lower states, in the DFT code, 2 runs (65 atoms): 22 to 48 s each on one H100.", "RPBE points that settle a saddle, and its search for lower states, in the DFT code, 2 runs (65 atoms): 24 to 29 s each on one H100."]}